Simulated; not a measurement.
{"material": "amorphous SiO₂/largely crystalline HfO₂ with an oxide layer of 75% Eu and 25% U", "family": "dipole layers between amorphous silica and largely crystalline hafnia", "design": {"dopant": "Eu", "codopant": "U", "share": 25}, "added_cations_1e14_per_cm2": {"Eu": 5.44, "U": 1.81}, "method": "Learned potentials made this structure. NEP89 quenched the two films, and PET-MAD relaxed them, and then, with every mass set to 25 u, melted the middle of the stack at 5000 K, held it at 3200 K for 4.5 ps, cooled it to 1400 K in 9 ps and then to 100 K, and relaxed it. r²SCAN in VASP at 420 eV (PAW, Γ point, dipole correction) then relaxed it for up to 12 steps, towards 0.12 eV/Å. Atoms tagged 0 stayed where the potentials put them, and those tagged 2 moved as one body. A threshold shift is the vacuum step of a blank, which is the same stack with a layer of HfO₂, less this stack's. The learned potential is poor for open 4f shells, so it melted Y in place of Eu, and only the DFT relaxation tells the two apart. There Eu is trivalent, with its 4f electrons held in the core, so their levels are left out of the gap. Our DFT code has no PAW file of Eu, Gd or Yb with 4f in the core, so VASP calculated these cells. The undoped ones are our DFT code's.", "check_against_measurements": {"summary": "This method missed its check against measured shifts twice. At first, against the stack with no layer, only three of La, Al, Y, Mg and Sc had the right sign, where four were asked. The blank was brought in after that, and Ti, Ta, Sr and three lanthanides were tried, the last with Y standing in for them in the melt. Differences between layers were then 0.32 V off (root mean square), where 0.25 was allowed and predicting no change gives 0.44. Against the blank, ten of the 11 shifts were too negative, and two of the three measured as positive weren't reproduced. The most negative shift was about twice the largest reported for it, and for the four new elements with negative measured shifts, differences were no better than predicting none. So the check supports a large change's direction, and not its size. Most measured doses are unknown, and two values are inferred from abstracts. The other elements, and the gap, thickness and energy, are unchecked.", "properties": {"threshold shift": {"bar": "missed, with differences between layers 0.32 V off, where 0.25 was allowed and predicting no change gives 0.44, and two of three measured positive shifts not reproduced", "least_change_taken_as_resolved": "0.75 V"}}}, "limits": "There is no silicon channel, gate metal or fixed charge, and the layer was put at the interface by hand. The potentials have no explicit long-range electrostatics. PET-MAD's energies favour large dipoles more than r²SCAN's do, so it probably exaggerates differences between layers. The slab's free faces can set its gap. The melt's height is fixed by an assumed volume for each oxide, which the added thickness mostly repeats.", "zero_of_the_shifts": "The blank only adds HfO₂ to HfO₂, which should shift nothing, yet its vacuum step lies 0.26 ± 0.05 V from that of the stack with no layer, for an unknown cause. So the zero of these shifts is unsure by about that much, and those from the blank were mostly more negative than the measured ones.", "cells": 123, "threshold_shift_V": {"mean": -0.337, "standard_error": 0.071}, "added_thickness_angstrom": {"mean": 3.074, "standard_error": 0.027}, "slab_gap_r2SCAN_plus_HSE06_opening_eV": {"mean": 2.906, "standard_error": 0.076}, "energy_per_cation_from_crystalline_oxide_eV": {"mean": -0.092, "standard_error": 0.034}, "single_cells_shifts_V": [0.24, 0.0, -0.43, -0.65, -1.16, 1.26, -0.36, -0.01, -0.46, -0.19, -0.22, -1.29, -0.91, -0.74, 0.2, 0.26, -1.09, -0.3, 0.19, 0.88, -1.3, -0.67, -0.53, -0.87, -0.68, 0.46, -0.91, -0.21, 0.87, -0.11, -0.63, 1.04, 1.03, 0.66, -1.5, 0.15, -1.54, -1.06, 0.48, -0.16, 1.19, -0.08, -1.25, -0.66, 0.86, 0.31, -0.57, 0.63, -2.27, -0.65, -1.53, 0.88, 0.29, -0.73, -0.42, -1.79, 0.68, 0.32, 0.04, 0.29, -1.41, -0.98, -2.07, -0.86, -0.2, -0.17, -0.23, 0.23, -0.87, 0.47, 0.17, 0.25, -0.43, 0.05, -0.19, -1.11, -0.84, -0.9, -1.32, 0.1, -0.41, 0.51, -0.84, -0.84, -1.06, 0.59, -1.51, 0.06, -1.75, 0.49, 1.25, -0.97, 0.04, 0.63, 0.66, -0.53, 0.05, -0.4, -0.52, -1.23, 0.47, -0.81, -0.84, -1.09, 0.41, 0.87, -1.03, -0.46, 0.39, 0.33, -0.11, -0.09, -0.36, -1.6, 0.86, -0.82, 0.18, -0.66, -1.16, -1.53, -1.81, -0.77, -1.04], "report": "Means over 123 cells, each ± its standard error. Learned potentials melted, quenched and relaxed them, and r²SCAN relaxed their middles further.\nLeft out: 5 because the gap was under 0.2 eV.\nThreshold shift from the blank: −0.34 ± 0.07 V. Single cells scatter by 0.78 V, with quartiles of −0.88, −0.36 and +0.26 V.\nThat is a dipole of −0.12 ± 0.03 D for each added cation, counted positive where the hafnia's side is positive.\nFrom the stack with no layer, the shift would be −0.10 ± 0.07 V. The check against measurements didn't settle which zero is better.\nFormal ionic charges on the same atoms, with no electronic screening, would give −0.77 ± 0.39 V from the blank.\nNo measured shift was compared for Eu.\nNo measured shift was compared for U.\nEu: effective coordination number 5.4, with Eu–O bonds of 2.31 Å. Of its oxygens, 42% also bind Si and 55% Hf. Its depths have a standard deviation of 2.1 Å.\nU: effective coordination number 4.8, with U–O bonds of 2.03 Å. Of its oxygens, 26% also bind Si and 45% Hf. Its depths have a standard deviation of 2.0 Å.\nAgainst the stack with no layer, Si–O–Si bridges change by −2.8 ± 0.2 a cell, and oxygens on just one Si by +5.6 ± 0.4. Against the blank, whose HfO₂ itself opens about two bridges, they change by −0.7 ± 0.2 and +1.5 ± 0.4.\nThickness added to the stack with no layer: +3.07 ± 0.03 Å. The melt was held 3.11 Å taller, by an assumed 42.9 Å³ for each added cation with its oxygen, so this thickness mostly repeats an input.\nGap of the whole slab: 2.91 ± 0.08 eV, against 5.09 in the blank. It is r²SCAN's mean of 1.45 eV, plus the 1.45 eV that HSE06 adds in 4 of the cells.\nIn r²SCAN the highest filled state lies 91% on O, with 37% in the two unmelted outer layers. In r²SCAN the lowest empty state lies 96% on U, with 0% in the two unmelted outer layers. A state's shares are of its weight inside VASP's PAW spheres, and another division would give other shares.\nEnergy to take in a cation from Eu₂O₃ (space group 206, relaxed in r²SCAN in VASP) and UO₃ (space group 19, relaxed in r²SCAN in VASP): −0.09 ± 0.03 eV. It includes what the fast quench leaves in the glass.\nThe learned potential is poor for open 4f shells, so it melted Y in place of Eu, and only the DFT relaxation tells the two apart. The undoped ones are our DFT code's.\nr²SCAN's root mean square force on the melted atoms was 0.45 eV/Å before it relaxed them. The largest force left in a cell has a median of 0.24 eV/Å, and is at most 2.72.", "run_times": ["melt and quench of 2 cells with the learned potential PET-MAD, 64 runs (167 atoms): 3,577 to 6,317 s each on 4 vCPUs (AMD EPYC, Intel Xeon).", "r²SCAN relaxation in VASP, 128 runs (167 atoms): 1,064 to 16,756 s each on 16 vCPUs (AMD EPYC, Intel Xeon).", "HSE06 single point in VASP, 4 runs (167 atoms): 1,799 to 2,546 s each on 16 vCPUs (AMD EPYC)."]}